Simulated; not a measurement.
{"formula": "HfS2", "space_group": "P-3m1", "property": "point defect", "of": {"defect": "N on S's site"}, "method": {"name": "HSE06 supercell at one k-point, with the atoms relaxed from where r²SCAN+rVV10 left them after a search in PBEsol, and corrected for its size, with r²SCAN+rVV10's changes of energy in a larger supercell of 108 atoms", "program": "VASP 6.6.1, with our DFT code for the band gap and the permittivities, and pydefect 0.10.1 for the correction", "known_error": "Only two deep acceptors' levels were checked, which were 0.06 and 0.13 eV deeper than measured; those tests had no larger supercell and no relaxation in the hybrid."}, "notes": ["Charges from +1 to −1 were calculated, in a supercell of 54 atoms whose images lie 10.9 Å apart. There, at one mean-value k-point, away from Γ, VASP relaxed ten defect structures with PBEsol, and then, with r²SCAN+rVV10, the best at each charge that the defect held. A relaxation stops, often at its first step in the second functional, once it is predicted to gain under 4 meV more in the first or 8 meV in the second, and that gain is counted. One that runs out of steps may have up to 50 meV left. The size correction (after Kumagai and Oba) uses a static permittivity of 5 to 36 by axis.", "Only the nearest neighbours are listed, so longer bonds may be left out.", "A shallow level's depth isn't the hybrid's own, since the model takes its mass and permittivity from the study in r²SCAN.", "The remaining notes are on the crystal's structure and ground state.", "The gap in r²SCAN+rVV10 is typically 20 to 30% too narrow, by our tests."], "caution": "Some of these results are doubtful; see the notes after them.", "structure": {"cell": {"a": 3.63, "c": 5.88}, "sites": [["Hf", "1a", 0, 0, 0], ["S", "2d", "1/3", "2/3", 0.2445]], "relaxed_in": "r²SCAN+rVV10", "starting_structure": "a calculated one from the Materials Project"}, "values": {"host_band_gap_eV": 1.88, "stable_charges": [0, -1], "transition_levels": [{"charges": "0/-1", "above_valence_band_eV": 0.03, "below_conduction_band_eV": 1.85, "kind": "shallow acceptor"}]}, "ground_state": {"method": "r²SCAN+rVV10", "program": "our DFT code", "energy_above_hull_meV_per_atom": 0, "magnetic_order": "none"}, "notes_on_the_results": {"notes": ["VASP then relaxed the perfect cell and three of the defect's structures in HSE06, on the same lattice but without dispersion forces. The perfect cell's atoms moved by up to 0.01 Å, which gained 0.01 eV, and the defect's structures were given the same moves beforehand. The valence-band top is the perfect cell's highest level, moved by r²SCAN's step from its k-point to the true top. The gap of 1.88 eV is HSE06's by our DFT code on r²SCAN's structure, plus the 0.02 eV by which relaxing widened it at the cell's k-point. These values leave out spin–orbit coupling, which hardly changes the ground state's gap.", "With r²SCAN+rVV10, VASP also relaxed the states that are stable or nearly so in a larger supercell, of 108 atoms whose images lie 13.9 Å apart, and corrected them likewise. That changed their energies by −0.08 eV at −1. HSE06 wasn't run in that cell, and its energies at those charges are given the same changes.", "As the Fermi level rises through the gap, the defect's charge goes from 0 to −1. (0/−1) is shallow: no deeper state of its hole was found, and a hydrogen-like model with a calculated band mass of 0.79 free-electron masses binds it by roughly 0.03 eV. No positive state was found to be stable in the gap (though the crossing (+1/−1) lies only 0.05 eV inside the valence band).", "Counting from the valence-band top, the study from r²SCAN+rVV10's energies, in HSE06's gap of 1.86 eV on r²SCAN's structure, has (0/−1) shallow, about 0.03 eV from the valence-band top by a hydrogen-like model.", "At a charge of −1, it has 3 Hf at 2.03 Å, where S had 3 Hf at 2.54 Å, and lies 0.7 Å off the site.", "At a charge of +1 it can rearrange, but the best such structure that was found misses being stable by 0.14 eV where it comes nearest: it has 1 S at 1.84 Å and 3 Hf at 2.09 to 2.45 Å, where S had 3 Hf at 2.54 Å, and lies 1.4 Å off the site.", "In HSE06 some of the charge is in a band at a charge of 0, so that state is left out.", "The defect's own relaxation in HSE06 gained 0.01 eV at +1 and 0.01 eV at −1.", "These further numbers aren't settled. A state at a charge of 0 isn't counted, since some of the charge is in a band. If it is counted, then by HSE06's own states, at +1, 0 and −1, (0/−1) lies 0.06 eV inside the valence band. The energy of so spread a hole depends on the cell. At its one k-point, the perfect crystal's highest filled level lies 0.20 eV below the valence-band top, and the hole gains up to 0.11 eV by exchange with itself.", "The remaining notes are on the crystal's structure and ground state.", "Only estimates put some other structures of this formula higher, so one may still be lower. They rest on stored DFT results in our DFT code's r²SCAN, shifted by a fit to the scale of our DFT code's r²SCAN+rVV10. Only the shift depends on structures that a learned potential relaxed."]}, "run_times": {"this_property": ["Our DFT code, r²SCAN single point, 2 runs (3 atoms): 3 s (196 k-points) and 5 s (700 k-points) on 4 vCPUs (AMD EPYC).", "Our DFT code, r²SCAN single point with band energies, 3 runs (3 atoms): from 4 s (320 k-points, bands at 4 k-points) to 6 s (196 k-points, bands at 119 k-points) on 4 vCPUs (AMD EPYC), summing to 15 s.", "Our DFT code, HSE06 single point with band energies (3 atoms, 288 k-points, bands at 4 k-points): 27 s on 16 vCPUs (AMD EPYC).", "Our DFT code, r²SCAN DFPT Γ-point phonons, permittivity and Born charges with their ground state (3 atoms, 288 k-points, 288-point k-mesh for the density and further k-points of its own for the field's response): 22 s on 4 vCPUs (AMD EPYC).", "pydefect, finite-size charge corrections, 17 runs: 2 to 3 s each on 4 vCPUs (AMD EPYC), summing to 48 s.", "Its runs, timed or not, include those on the perfect crystal, and the semilocal search for the defect's structures."]}}